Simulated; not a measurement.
{"formula": "C6H4N2S4", "space_group": "P2_1/c", "property": "Bader charges", "method": {"name": "r²SCAN+rVV10, with Bader's analysis of the density", "program": "our DFT code", "known_error": "In our tests on over 100 crystals, our DFT code's and VASP's mean charges of an element differed by 0.01 e in the median, and by about 0.3 e at most, in perchlorates, where our DFT code's match a calculation with all the electrons."}, "notes": ["Sites are numbered by element in the order of the structure's list, and are given only where an element's atoms differ by 0.05 e or more.", "A Bader charge is not an oxidation state: in a salt it's usually smaller, and in an alloy it also counts how the atoms share the space.", "Our own script averages the atoms' charges, and gives any maximum of the density on a bond between two like atoms of a non-metal or metalloid to those atoms.", "The remaining notes are on the crystal's structure and ground state.", "In a crystal of molecules, the gap in r²SCAN+rVV10 was typically 35 to 45% narrower than by G₀W₀ in our tests."], "structure": {"cell": {"a": 3.868, "b": 10.081, "c": 11.171, "beta": 101.03}, "sites": [["C", "4e", 0.0755, 0.1254, 0.138], ["C", "4e", 0.1268, 0.1242, 0.5991], ["C", "4e", 0.2851, 0.1723, 0.2385], ["H", "4e", 0.0056, 0.5228, 0.3748], ["H", "4e", 0.4048, 0.1146, 0.3175], ["N", "4e", 0.1051, 0.0048, 0.5568], ["S", "4e", 0.0845, 0.737, 0.4779], ["S", "4e", 0.3768, 0.1595, 0.7426]], "relaxed_in": "r²SCAN+rVV10", "starting_structure": "a measured one from the Crystallography Open Database"}, "values": {"mean_charges_e": {"C": 0.01, "H": 0.14, "N": -0.83, "S": 0.26}, "charges_of_unlike_sites_e": {"C1": -0.2, "C2": 0.43, "C3": -0.2}, "mean_basin_volumes_Å3": {"C": 10.7, "H": 5.7, "N": 14.3, "S": 23.8}}, "ground_state": {"method": "r²SCAN+rVV10", "program": "our DFT code", "energy_above_hull_meV_per_atom": 351, "magnetic_order": "none"}, "run_times": {"this_property": ["Our DFT code, r²SCAN+rVV10 single point with Bader charges (32 atoms, 96 k-points): 16 s on 16 vCPUs (AMD EPYC)."]}}